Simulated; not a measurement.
{"formula": "Sr2ZnO3", "space_group": "Pnma", "property": "point defect", "of": {"defect": "Cl on O's site", "site": ["O", "4c", 0.0197, 0.25, 0.4]}, "method": {"name": "HSE06 supercell at one k-point, with the atoms held where r²SCAN left them after a search in PBEsol, and corrected for its size", "program": "VASP 6.6.1, with our DFT code for the band gap and the permittivities, and pydefect 0.10.1 for the correction", "known_error": "Twenty donors' levels were 0.13 eV from measured ones on average, but the eight deeper than 0.1 eV were 0.3 off and the worst 1.2."}, "notes": ["Charges from +1 to −1 were calculated, in a supercell of 96 atoms whose images lie 10.0 Å apart. There, at one mean-value k-point, away from Γ, VASP relaxed twelve defect structures with PBEsol, and then, with r²SCAN, the best at each charge that the defect held. A relaxation stops, often at its first step in the second functional, once it is predicted to gain under 4 meV more in the first or 8 meV in the second, and that gain is counted. One that runs out of steps may have up to 50 meV left. The size correction (after Kumagai and Oba) uses a static permittivity of 12.6 to 13.7 by axis. Of three sites it is on the one that is lowest at a charge of +1, by 0.09 and 0.26 eV in PBEsol. Its other charges were started only there, and on another site its levels may differ.", "Only the nearest neighbours are listed, so longer bonds may be left out.", "The remaining notes are on the crystal's structure and ground state.", "The gap in r²SCAN is typically 20 to 30% too narrow, by our tests."], "caution": "Some of these results are doubtful; see the notes after them.", "values": {"host_band_gap_eV": 4.3, "stable_charges": [1, 0], "transition_levels": [{"charges": "+1/0", "above_valence_band_eV": 4.27, "below_conduction_band_eV": 0.03, "kind": "shallow donor"}]}, "structure": {"cell": {"a": 7.222, "b": 3.485, "c": 13.917}, "sites": [["Sr", "4c", 0.0912, 0.25, 0.2175], ["Sr", "4c", 0.2196, 0.25, 0.9514], ["Zn", "4c", 0.1121, 0.25, 0.6248], ["O", "4c", 0.0197, 0.25, 0.4], ["O", "4c", 0.1655, 0.25, 0.7667], ["O", "4c", 0.363, 0.25, 0.5711]], "relaxed_in": "r²SCAN", "starting_structure": "a guess, made by putting other elements into another crystal's structure, and relaxing or resizing it with learned potentials"}, "ground_state": {"method": "r²SCAN", "program": "our DFT code", "energy_above_hull_meV_per_atom": 6, "magnetic_order": "none"}, "notes_on_the_results": {"notes": ["VASP then ran HSE06 on three of the defect's structures and on the perfect cell, with the atoms held. Those are the states that were stable in r²SCAN or might become so, and the hybrid hasn't tested any other charge. The valence-band top is the perfect cell's highest level, moved by r²SCAN's step from its k-point to the true top, and the gap of 4.3 eV is HSE06's by our DFT code.", "As the Fermi level rises through the gap, the defect's charge goes from +1 to 0. (+1/0) is shallow: no deeper state of its electron was found, and a hydrogen-like model with a calculated band mass of 0.35 free-electron masses binds it by roughly 0.027 eV. No negative state was found to be stable in the gap (though the crossing (+1/−1) lies only 0.27 eV inside the conduction band).", "Counting from the valence-band top, the study from r²SCAN's energies, in the same gap, has (+1/0) shallow, about 0.027 eV from the conduction-band bottom by a hydrogen-like model.", "At a charge of +1, it has 2 Zn at 2.39 Å and 4 Sr at 2.86 to 2.98 Å, where O had 2 Zn at 2.02 Å and 4 Sr at 2.59 to 3.00 Å.", "In HSE06 some of the charge is in a band at a charge of 0, so that state is left out.", "At a charge of −1 the extra electrons spread widely from each of the search's usual starting structures that settled in PBEsol, whose conduction band lies too low. So three distorted starting structures were relaxed again at a k-point where that band lies 0.74 eV higher. The lowest structure that kept those electrons localised was relaxed in r²SCAN at the usual k-point, and kept them there too.", "These further numbers aren't settled. A state at a charge of 0 isn't counted, since some of the charge is in a band. If it is counted, then by HSE06's own states, at +1, 0 and −1, (+1/0) lies 0.30 eV inside the conduction band. The energy of so spread an electron depends on the cell. At its one k-point, the perfect crystal's lowest empty level lies 0.54 eV above the conduction-band bottom, and the electron gains up to 0.09 eV by exchange with itself.", "A shallow level's depth isn't the hybrid's own, since the model takes its mass and permittivity from the study in r²SCAN. HSE06 often makes so wide a gap too narrow, by a few tenths of an eV or, in the widest, by over 2 eV, so levels may lie further from one edge or both than is given, and one just inside the true gap may be missed."]}, "run_times": {"this_property": ["Our DFT code, r²SCAN single point (24 atoms, 30 k-points): 18 s on 4 vCPUs (AMD EPYC).", "Our DFT code, HSE06 single point (24 atoms, 24 k-points): 64 s on 16 vCPUs (AMD EPYC).", "Our DFT code, r²SCAN single point with band energies (24 atoms, 72 k-points, bands at 4 k-points): 26 s on 4 vCPUs (AMD EPYC).", "Our DFT code, r²SCAN DFPT Γ-point phonons, permittivity and Born charges with their ground state (24 atoms, 30 k-points, further k-points of its own for the field's response): 78 s on 16 vCPUs (AMD EPYC).", "pydefect, finite-size charge corrections, 17 runs: 2 to 5 s each on 4 vCPUs (AMD EPYC), summing to 54 s.", "Its runs, timed or not, include those on the perfect crystal, and the semilocal search for the defect's structures."]}}